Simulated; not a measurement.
{"material": "amorphous Al₃₈La₃₄Hf₂₈ oxynitride with 9% N", "family": "amorphous high-κ oxides", "design": {"base": "La", "second": "Hf", "second_percent": 28, "third": "Al", "third_percent": 38, "fourth": null, "fourth_percent": 0, "nitrogen": 9}, "nominal_atomic_percent": {"Al": 14.79, "Hf": 10.9, "La": 13.23, "N": 5.5, "O": 55.58}, "method": "One cell of this glass, which learned potentials quenched from the melt and DFT then relaxed. One cell's values scatter about the glass's. Springs kept the hot anions from pairing. So fast a quench leaves more disorder than a real glass has, and the composition may really crystallise or unmix. VASP then calculated the cells in r²SCAN+rVV10 at one k-point, without spin. A cell counts as relaxed if no force is over 0.15 eV/Å. A learned potential proposes how the ions follow a strain or a field, and directions in which it slides are pinned. That can leave one cell's modulus a fifth too high. The moduli are Voigt's averages, an upper bound. Neighbours are counted within 1.32 times the cation's usual distance to its three nearest anions, and their means are over the cations. The mean bond length averages each kind of bond's median. The formation energy is from the elements' crystals and molecules, whose runs had their own cutoff and k-meshes, with no correction. The electrons' responses are plain r²SCAN's. The spectrum is of independent electrons on a finer mesh, with the empty bands raised by HSE06's shift. Tauc's line is fitted where α is 30,000 to 200,000 per cm, and no gap is given where it ends well below the cells' lowest transitions. The index is at 633 nm, from ε∞ in a finite field, with that spectrum's dispersion.", "check_against_measurements": {"summary": "Against measurements on dense films and bulk glasses of oxides and oxynitrides, this method's mean error, and its root-mean-square error in a change, were: density 1% low and 5% (45 cases); Young's modulus 18% low and 21% (29 cases); index 1% high and 3% (34 cases); dielectric constant κ 3% low and 37% (76 cases); Tauc gap 13% low and 23% (31 cases, and 1 with no value). Over amorphous materials of all sorts, they were 1% high and 2% for 50 bond lengths, and 1% high and 13% for 53 coordination numbers. No formation energy or thermal conductivity was compared.", "properties": {"density": {"bar": "met", "least_change_taken_as_resolved": "12%"}, "Young's modulus": {"bar": "missed, with an error in a change of 21% (23% among films), against a bar of 11% and 64% for predicting no change", "least_change_taken_as_resolved": "26%"}, "refractive index": {"bar": "missed, with an error in a change of 4.1% among films, against a bar of 3.5% and 19% for predicting no change", "least_change_taken_as_resolved": "7%"}, "dielectric constant κ": {"bar": "missed, with an error in a change of 37% (45% among films), against a bar of 15% and 90% for predicting no change", "least_change_taken_as_resolved": "57%"}, "Tauc gap": {"bar": "missed, with an error in a change of 23%, against a bar of 9% and 39% for predicting no change", "least_change_taken_as_resolved": "26%"}, "mean bond length": {"bar": "missed, with an error in a change of 2.7% among films, against a bar of 2% and 22% for predicting no change", "least_change_taken_as_resolved": "4%"}, "mean coordination number": {"bar": "missed, with an error in a change of 13% (15% among films), against a bar of 10% and 69% for predicting no change", "least_change_taken_as_resolved": "17%"}}}, "known_limit": "In the comparison with measurements, five of nine films with much La or Zr had a calculated κ of 1.6 to 1.8 times the measured one, though two of LaLuO₃ had a third too little. So a rise in κ that comes from adding either may not be real.", "atoms_in_the_cell": {"Al": 15, "Hf": 11, "La": 13, "N": 6, "O": 55}, "density_g_per_cm3": 6.053, "youngs_modulus_gpa": 87.157, "mean_coordination": 5.436, "mean_bond_length_angstrom": 2.165, "formation_energy_ev_per_atom": -3.348, "bulk_modulus_gpa": 95.922, "shear_modulus_gpa": 32.315, "failures": [], "structure_from_the_learned_potential": {"cubic_cell_side_angstrom": 11.237, "positions_angstrom": {"Al": [[7.336, 10.017, 9.871], [5.406, 10.998, 0.508], [0.263, 7.682, 6.694], [7.184, 0.261, 6.035], [9.691, 4.923, 10.789], [8.303, 3.947, 8.25], [5.283, 8.443, 8.294], [10.301, 10.549, 10.787], [6.998, 8.662, 1.476], [8.912, 5.648, 5.901], [4.497, 3.436, 6.942], [10.727, 3.18, 3.096], [7.489, 3.223, 1.076], [8.965, 0.786, 8.443], [10.41, 2.095, 0.499]], "Hf": [[1.903, 5.555, 7.974], [6.407, 1.943, 9.345], [10.544, 10.381, 5.872], [6.024, 5.807, 7.365], [7.715, 3.318, 4.644], [8.764, 6.005, 2.42], [2.553, 2.603, 4.31], [3.481, 7.931, 5.341], [11.056, 8.977, 1.974], [0.925, 7.128, 10.657], [1.692, 10.706, 3.978]], "La": [[10.814, 2.684, 6.22], [2.445, 10.289, 10.217], [5.39, 5.516, 3.361], [7.256, 8.404, 5.166], [4.296, 2.347, 1.503], [0.698, 6.111, 3.807], [1.515, 2.65, 9.735], [4.583, 5.09, 10.421], [3.684, 0.219, 7.042], [3.444, 7.889, 1.674], [5.169, 10.68, 3.597], [8.704, 0.38, 2.876], [8.951, 7.562, 8.889]], "N": [[8.052, 5.493, 4.238], [9.416, 2.45, 4.112], [6.239, 0.146, 10.211], [8.724, 3.866, 6.488], [7.774, 6.667, 6.937], [3.05, 0.897, 3.406]], "O": [[5.903, 10.323, 5.83], [7.05, 6.994, 2.007], [0.191, 9.173, 10.826], [1.711, 9.639, 2.258], [8.38, 4.73, 0.741], [10.117, 8.825, 7.103], [3.718, 0.239, 0.411], [4.932, 2.081, 8.0], [0.924, 3.919, 7.752], [1.037, 7.227, 1.487], [7.382, 0.743, 7.681], [9.104, 5.177, 9.157], [5.003, 7.569, 6.667], [5.563, 4.397, 5.861], [6.936, 9.043, 8.465], [5.467, 6.841, 9.071], [0.096, 2.023, 1.971], [6.545, 4.182, 8.539], [10.794, 10.282, 3.679], [9.78, 10.327, 1.194], [2.005, 6.792, 6.352], [4.428, 5.813, 1.302], [3.82, 4.809, 7.877], [0.871, 8.97, 5.53], [5.349, 9.358, 1.22], [10.475, 4.826, 2.531], [1.984, 5.488, 9.977], [7.395, 9.591, 2.973], [0.789, 3.617, 4.3], [2.924, 6.796, 3.806], [3.346, 3.163, 10.845], [10.584, 6.318, 5.873], [6.03, 0.729, 1.867], [5.134, 8.054, 4.065], [3.982, 9.591, 8.424], [2.194, 0.676, 8.621], [2.756, 8.038, 10.73], [10.79, 3.569, 10.855], [3.255, 9.88, 5.0], [8.579, 10.571, 5.383], [6.715, 3.544, 2.659], [0.527, 7.146, 8.465], [6.781, 1.476, 4.834], [7.723, 8.837, 11.115], [3.236, 2.55, 6.125], [9.989, 7.558, 2.93], [10.226, 6.584, 10.99], [0.866, 0.642, 5.411], [11.113, 0.858, 10.64], [10.233, 0.637, 7.288], [6.184, 3.044, 11.101], [9.036, 10.622, 9.547], [8.719, 1.963, 0.984], [3.677, 3.794, 3.319], [8.523, 2.38, 9.142]]}}, "structure_relaxed_by_dft": {"cubic_cell_side_angstrom": 11.212, "positions_angstrom": {"Al": [[7.304, 9.993, 9.836], [5.385, 10.985, 0.509], [0.279, 7.675, 6.671], [7.169, 0.258, 6.034], [9.675, 4.917, 10.781], [8.294, 3.94, 8.256], [5.264, 8.416, 8.25], [10.268, 10.514, 10.753], [6.981, 8.637, 1.47], [8.9, 5.633, 5.889], [4.48, 3.427, 6.921], [10.681, 3.162, 3.094], [7.461, 3.218, 1.076], [8.967, 0.787, 8.44], [10.383, 2.079, 0.496]], "Hf": [[1.902, 5.557, 7.959], [6.407, 1.941, 9.32], [10.529, 10.371, 5.853], [6.023, 5.783, 7.348], [7.666, 3.315, 4.653], [8.738, 5.991, 2.415], [2.504, 2.565, 4.311], [3.482, 7.92, 5.333], [11.027, 8.955, 1.963], [0.933, 7.102, 10.637], [1.693, 10.675, 3.956]], "La": [[10.77, 2.688, 6.213], [2.427, 10.275, 10.196], [5.358, 5.505, 3.368], [7.259, 8.373, 5.165], [4.276, 2.365, 1.512], [0.703, 6.08, 3.788], [1.51, 2.656, 9.698], [4.588, 5.077, 10.39], [3.683, 0.218, 7.026], [3.437, 7.87, 1.668], [5.177, 10.671, 3.602], [8.678, 0.379, 2.878], [8.941, 7.563, 8.879]], "N": [[8.013, 5.494, 4.239], [9.368, 2.437, 4.12], [6.212, 0.148, 10.179], [8.685, 3.854, 6.483], [7.772, 6.66, 6.927], [3.066, 0.886, 3.39]], "O": [[5.879, 10.303, 5.853], [7.025, 6.973, 1.996], [0.181, 9.138, 10.792], [1.715, 9.615, 2.235], [8.348, 4.721, 0.734], [10.099, 8.806, 7.074], [3.696, 0.239, 0.421], [4.928, 2.088, 7.985], [0.937, 3.914, 7.711], [1.044, 7.2, 1.493], [7.388, 0.775, 7.666], [9.103, 5.175, 9.144], [5.013, 7.528, 6.634], [5.578, 4.362, 5.845], [6.906, 9.039, 8.421], [5.468, 6.829, 9.044], [0.08, 1.99, 1.982], [6.539, 4.177, 8.541], [10.764, 10.241, 3.674], [9.761, 10.312, 1.188], [2.006, 6.797, 6.34], [4.413, 5.786, 1.299], [3.819, 4.819, 7.831], [0.896, 8.972, 5.521], [5.339, 9.347, 1.226], [10.438, 4.797, 2.51], [1.986, 5.46, 9.956], [7.395, 9.559, 2.963], [0.76, 3.616, 4.294], [2.925, 6.78, 3.801], [3.338, 3.15, 10.808], [10.572, 6.308, 5.844], [6.025, 0.741, 1.859], [5.125, 8.037, 4.049], [3.919, 9.519, 8.359], [2.18, 0.678, 8.597], [2.755, 8.011, 10.693], [10.771, 3.561, 10.845], [3.261, 9.863, 4.98], [8.563, 10.559, 5.377], [6.69, 3.536, 2.658], [0.531, 7.144, 8.451], [6.746, 1.458, 4.822], [7.701, 8.808, 11.075], [3.236, 2.53, 6.106], [9.963, 7.531, 2.92], [10.204, 6.577, 10.997], [0.869, 0.679, 5.36], [11.072, 0.852, 10.594], [10.235, 0.637, 7.282], [6.164, 3.042, 11.076], [9.009, 10.578, 9.514], [8.692, 1.96, 0.984], [3.639, 3.772, 3.344], [8.528, 2.377, 9.146]]}}, "run_times": ["melt and quench on the learned potential PET-MAD-S 1.6 (with VASP's single points, to correct its pressure), 6 runs (95 to 100 atoms): 5,133 to 10,401 s each on 4 vCPUs (AMD EPYC).", "r²SCAN+rVV10 relaxation in VASP, 6 runs (95 to 100 atoms): 420 to 2,813 s each on 16 vCPUs (AMD EPYC, Intel Xeon).", "r²SCAN response to a field in VASP, 4 runs (95 to 100 atoms): 1,143 to 2,051 s each on 16 vCPUs (AMD EPYC, Intel Xeon).", "r²SCAN+rVV10 force constants in VASP, 4 runs (95 to 100 atoms): 500 to 1,472 s each on 16 vCPUs (AMD EPYC, Intel Xeon).", "r²SCAN+rVV10 elastic constants in VASP, 6 runs (95 to 100 atoms): 994 to 2,396 s each on 16 vCPUs (AMD EPYC, Intel Xeon).", "HSE06 levels in VASP, 4 runs (95 to 100 atoms): 212 to 767 s each on 16 vCPUs (AMD EPYC).", "r²SCAN optical spectrum in VASP, 4 runs (95 to 100 atoms): 521 to 860 s each on 16 vCPUs (Intel Xeon)."]}